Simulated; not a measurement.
{"formula": "Y2RhGe", "space_group": "P2_1/m", "property": "optical response and colour of a metal", "method": {"name": "r²SCAN", "program": "dft", "known_error": "In our tests on 21 metals, its reflectance near 633 nm missed the measured one by 4 percentage points in the median, but by 19 to 28 in copper, TiN and AuAl₂, and in an earlier test by 38 in VN."}, "notes": ["The spectrum is that of independent particles, without local fields or spin–orbit coupling. The free electrons' damping isn't calculated, but taken as 0.1 eV. The transitions between bands are smeared by 0.1 eV, and their lifetimes, which would smooth peaks and dips, are left out.", "A reflectance is a flat surface's at normal incidence, and the colour is that of its mirror reflection in daylight. They and ε are means over polarisations. The film is free-standing and has that mean ε, and the sunlight is AM1.5G. The sphere is far smaller than the wavelength, and a value for a range is a mean over photon energy. The dip is the lowest clear local minimum from 390 to 750 nm, and its place is only rough.", "The lowest plasmon is taken as the first energy at which ε₁ rises through zero with an ε₂ under 2, or under 5 if that zero is sharp. The strongest peak of energy loss can lie far higher. Over 8 eV ε₁ often grazes zero, so the plasmon can be many eV wide, and another zero could have counted. Its energy hasn't been tested against measurement."], "values": {"unscreened_plasma_energy_of_free_electrons_eV": 2.68, "least_unscreened_plasma_energy_over_polarisations_eV": 2.21, "polarisation_of_plasmon_and_onset": "in the direction in which the crystal conducts best", "lowest_plasmon_eV": 14.34, "interband_onset_eV": null, "reflectance_percent": {"450 nm": 42, "550 nm": 51, "633 nm": 53, "650 nm": 53}, "permittivity_at_633_nm": {"ε1": -1.4, "ε2": 17}, "dip_in_reflectance": {"wavelength_nm": 440, "reflectance_percent": 40}, "interband_ε2": {"0.5 eV": 59, "0.75 eV": 32, "1 eV": 43, "1.25 eV": 31, "1.5 eV": 20, "2 eV": 17, "3 eV": 12, "5 eV": 8.3}, "plasmonic_quality_−ε1/ε2_at_633_nm": 0.08, "colour_CIELAB": {"L*": 77, "a*": -1, "b*": 9, "C*": 9}, "sunlight_absorbed_by_an_opaque_piece_percent": 44, "daylight_through_a_10_nm_film_percent": 30, "width_of_hyperbolic_range_eV": 0.0, "absorption_of_a_small_sphere_in_water_um2_per_um3": {"400 to 700 nm": 19, "700 to 1350 nm": 5.9}, "mean_interband_ε2_from_800_to_2500_nm": 34}, "structure": {"cell": {"a": 5.786, "b": 4.182, "c": 7.932, "beta": 111.43}, "sites": [["Y", "2e", 0.187, 0.25, 0.4131], ["Y", "2e", 0.7229, 0.25, 0.9418], ["Rh", "2e", 0.1455, 0.25, 0.7865], ["Ge", "2e", 0.6281, 0.25, 0.295]], "relaxed_in": "r²SCAN", "starting_structure": "a calculated one from the Alexandria database"}, "ground_state": {"method": "r²SCAN", "program": "dft", "energy_above_hull_meV_per_atom": 49, "magnetic_order": "none"}, "notes_on_the_results": {"notes": ["The free electrons' plasma energy is 2.68 eV (3.1 along b, 2.7 at 55° from a and 2.2 at 33° from c). The plasmon is given for light polarised in the direction in which the crystal conducts best. That polarisation's ε₁ first rises through zero at 0.68 eV, but with an ε₂ of 35 that is too damped to count as a plasmon. The lowest zero that is sharp, or has little loss, is the plasmon at 14.34 eV.", "Up to 8 eV, the mean ε₂ of the transitions between bands has a local peak of 8.5 at 5.1 eV. For light polarised in the direction in which the crystal conducts best, the ε₂ of the transitions between bands is already over 1 at 0.3 eV, the lowest energy that is looked at, so no onset is given. A clear window, in which it stays under 1 just above the plasmon, is looked for only where the plasmon lies under 5 eV.", "At 633 nm, by axis, ε is −4.7 + 14i at 50° from c, −2.1 + 22i along b and 2.5 + 16i at 28° from a. Depending on the polarisation, the reflectance runs from 47 to 57%, a contrast of 10 points.", "The absorption of a small sphere of it in water has no strong, clear peak between 0.5 and 5 eV, but rises to 48 μm² per μm³ by 5 eV. The sphere's plasmon needs ε₁ near −3.5 and a small ε₂.", "From 1.50 eV to 2.86 eV, ε₁ is negative for one polarisation and positive for another, and that is the widest of several such stretches. But to count as hyperbolic it has to be larger in size than ε₂ in both, and no such range is 0.05 eV wide. Within that stretch it comes nearest at 2.64 eV, where ε is −2.9 + 11i along b and 2.9 + 10i at 6° from a."]}, "run_times": {"this_property": ["r²SCAN single point with independent-particle optics (8 atoms, 324 k-points, 135 bands, k·p interpolation between the k-points): 1.9 min on 4 vCPUs (AMD EPYC)."]}}